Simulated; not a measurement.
{"formula": "Al2GeO5", "space_group": "Cmcm", "property": "effective masses", "method": {"name": "r²SCAN without spin–orbit coupling or phonons, as the bare bands' conductivity masses, averaged over each edge's carriers at 300 K", "program": "The DFT code and BoltzTraP2 26.3.1", "known_error": "In our tests against HSE06 with spin–orbit coupling, r²SCAN's mean masses were 8% off for the electrons of 12 semiconductors and 13% off for the holes of nine, which were mostly too light."}, "notes": ["A carrier's mass is the harmonic mean over directions.", "The distance to the next band is the least at one k-point, among the states within 0.1 eV of the edge.", "The remaining notes are on the crystal's structure and ground state.", "The gap in r²SCAN is typically 20 to 30% too narrow, by our tests."], "caution": "The crystal's structure or ground state is in some doubt; see the notes after the results.", "values": {"electron_mass_mₑ": 0.47, "electron_masses_by_direction_mₑ": {"along a": 0.43, "along c": 0.45, "along b": 0.55}, "electron_density_of_states_mass_mₑ": 0.46, "effective_density_of_conduction_states_at_300_K_per_cm3": 7.9e+18, "conduction_bottom_at": "Γ", "distance_to_the_next_conduction_band_eV": 0.8, "hole_mass_mₑ": 2.5, "hole_masses_by_direction_mₑ": {"along b": 1.4, "along c": 3.2, "along a": 6.3}, "hole_density_of_states_mass_mₑ": 3.8, "effective_density_of_valence_states_at_300_K_per_cm3": 1.9e+20, "valence_top_at": "Γ", "distance_to_the_next_valence_band_eV": 0.0}, "structure": {"cell": {"a": 3.58, "b": 9.339, "c": 9.429}, "sites": [["Al", "8f", 0, 0.1371, 0.0617], ["Ge", "4c", 0, 0.8165, 0.25], ["O", "4c", 0, 0.2464, 0.25], ["O", "8f", 0, 0.0497, 0.6145], ["O", "8f", 0, 0.3121, 0.5782]], "relaxed_in": "r²SCAN", "starting_structure": "a calculated one from the Alexandria database"}, "ground_state": {"method": "r²SCAN", "program": "dft", "energy_above_hull_meV_per_atom": 58, "magnetic_order": "none"}, "notes_on_the_results": {"notes": ["The remaining notes are on the crystal's structure and ground state.", "The crystal lies 58 meV per atom above another structure of this formula, one built by analogy with a form of Al₂SiO₅, in space group P-1."]}, "run_times": {"this_property": ["r²SCAN single point with band energies, 5 runs (16 atoms, 80 k-points): from 6 s (bands at 78 k-points) to 18 s (bands at 274 k-points) on 16 vCPUs (AMD EPYC), summing to 61 s.", "BoltzTraP2, band interpolation and Boltzmann transport (16 atoms, 6 bands, 575 irreducible k-points): 8 s on 4 vCPUs (Intel Xeon).", "Together these used 17 vCPU-minutes."]}}